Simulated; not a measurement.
{"formula": "VWSb", "space_group": "I4/mmm", "property": "orbital make-up of the electronic states", "method": {"name": "r²SCAN+rVV10, with Löwdin's projections of the states", "program": "our DFT code", "known_error": "In our tests on 61 crystals, our DFT code and VASP agreed within 0.05 eV on a centre and 1 point on a share nine times in ten, but another choice of orbitals often changes a share by 10 to 60% of itself, and typically moves a centre by 0.1 eV, or by 0.3 for an early metal's d and 0.7 for a metal's p."}, "notes": ["Our DFT code projects the states on free atoms' orbitals, made orthogonal by Löwdin's method, and our own script averages over energy, so counts and shares are approximate.", "A shell's centre is the mean energy of the middle 80% of its filled states, over all its element's atoms, and its marks are the means around their 10% and 90% points. Its count includes its share of the bonds, so a formally empty shell has one too.", "Energies are from the Fermi level, and states are counted down to −17 eV. A shell may have gaps between its marks, so its centre is a mean and needn't be a level. Weight in a distant band can pull a mark far out, and the centre too.", "Densities of states are of both spins, and are converged to about 5%, except beside narrow peaks and in dips. Those at the Fermi level are averaged over about 0.1 eV, so beside a steep edge they take in its tail.", "The rest of the states lies in shells that aren't named, such as most elements' outer s, or in no orbital, as between the atoms. Most metals' empty p shells aren't projected on, so their neighbours' counts and shares take in part of that weight.", "These states are calculated without spin–orbit coupling, which would split Sb 5p and W 5d.", "The remaining notes are on the crystal's structure and ground state.", "r²SCAN+rVV10 can give a metal moments that are too large, or that the real one lacks, and can choose the wrong order."], "structure": {"cell": {"a": 3.192, "c": 22.545}, "sites": [["V", "4e", 0, 0, 0.1539], ["W", "4e", 0, 0, 0.2857], ["Sb", "4e", 0, 0, 0.4206]], "relaxed_in": "r²SCAN+rVV10", "starting_structure": "a calculated one from the Alexandria database"}, "values": {"filled_shells": {"V 3d": {"electrons_per_atom": 4.0, "centre_eV": -1.82, "lower_mark_eV": -4.4, "upper_mark_eV": -0.3}, "W 5d": {"electrons_per_atom": 5.0, "centre_eV": -2.76, "lower_mark_eV": -4.7, "upper_mark_eV": -1.1}, "Sb 5s": {"electrons_per_atom": 1.7, "centre_eV": -9.28, "lower_mark_eV": -11.7, "upper_mark_eV": -2.7}, "Sb 5p": {"electrons_per_atom": 3.4, "centre_eV": -3.4, "lower_mark_eV": -7.0, "upper_mark_eV": -0.9}}, "states_at_the_fermi_level_per_eV_per_atom": 0.39, "mean_states_per_eV_per_atom_in_ranges_from_the_fermi_level": {"−1.5 to 0 eV": 0.82, "−0.3 to 0 eV": 0.57, "0 to 0.3 eV": 0.44, "0 to 1.5 eV": 0.6}, "shares_at_the_fermi_level_percent": {"V 3d": 62, "W 5d": 18, "Sb 5p": 10, "Sb 5s": 3, "the rest": 6}, "states_at_the_fermi_level_per_eV_per_atom_of_its_element": {"V 3d": 0.74, "W 5d": 0.21, "Sb 5s": 0.041, "Sb 5p": 0.12}}, "ground_state": {"method": "r²SCAN+rVV10", "program": "our DFT code", "energy_above_hull_meV_per_atom": 147, "magnetic_order": "antiferromagnetic"}, "notes_on_the_results": {"notes": ["Within 1.5 eV of the Fermi level the density of states, per eV and atom and averaged over about 0.1 eV, is highest (0.99) at the upper end of that range. Within 1.5 eV of the Fermi level it is lowest (0.38) at +0.05 eV."]}, "run_times": {"this_property": ["Our DFT code, r²SCAN+rVV10 single point with density of states (12 atoms, 363 k-points, 1,323-point k-mesh for the density of states, spin-polarised): 62 s on 16 vCPUs (AMD EPYC)."]}}